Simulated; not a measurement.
{"formula": "WNi9Si2", "space_group": "P4/mmm", "property": "electric field gradients and quadrupole couplings", "method": {"name": "r²SCAN", "program": "our DFT code", "known_error": "In our tests on 74 crystals, 83 quadrupole couplings of various elements lay typically 10% from the measured ones, and within 25% four times in five, though small ones can be far off."}, "notes": ["The gradients are for atoms at rest. Vzz is the tensor's principal value of largest size. A coupling is the size of eQVzz/h, for the isotope's tabulated quadrupole moment Q (Stone, IAEA, INDC(NDS)-0833, 2021). A site's number counts its element's sites in the structure's order.", "Spin–orbit coupling is left out, which can move the gradients at and beside W. In our tests it moved some heavy elements' by next to nothing, and Bi's in Bi₂Se₃ by over half.", "The gradient at Ni1, Ni2, Ni3 and Ni4 is less sure than the known error says. In our repeats of gradients over 0.3 × 10²¹ V/m² that passed our other checks, our DFT code's and VASP's sizes differed by over a quarter at 17 of 48 sites of Ni and 12 of 44 of Ir, against 4% of all others.", "We haven't compared a gradient at W with measurement, so the known error doesn't cover it."], "caution": "Some of these results are doubtful; see the notes after them.", "values": {"sites": {"W": {"Vzz_1e21_V_per_m2": 11.3, "asymmetry": 0.0}, "Ni1": {"Vzz_1e21_V_per_m2": -1.93, "asymmetry": 0.0, "Vzz_axis": "along c", "isotope": "61Ni", "quadrupole_coupling_size_MHz": 7.57, "highest_NQR_line_MHz": 3.79}, "Ni2": {"Vzz_1e21_V_per_m2": -4.56, "asymmetry": 0.07, "Vzz_axis": "at right angles to c", "isotope": "61Ni", "quadrupole_coupling_size_MHz": 17.8, "highest_NQR_line_MHz": 8.93}, "Ni3": {"Vzz_1e21_V_per_m2": -4.46, "asymmetry": 0.0, "Vzz_axis": "along c", "isotope": "61Ni", "quadrupole_coupling_size_MHz": 17.5, "highest_NQR_line_MHz": 8.74}, "Ni4": {"Vzz_1e21_V_per_m2": -4.19, "asymmetry": 0.21, "Vzz_axis": "at right angles to c", "isotope": "61Ni", "quadrupole_coupling_size_MHz": 16.4, "highest_NQR_line_MHz": 8.26}, "Si": {"Vzz_1e21_V_per_m2": 0.27, "asymmetry": 0.0}}}, "structure": {"cell": {"a": 3.521, "c": 10.502}, "sites": [["W", "1a", 0, 0, 0], ["Ni", "1c", 0.5, 0.5, 0], ["Ni", "2e", 0, 0.5, 0.5], ["Ni", "2h", 0.5, 0.5, 0.3358], ["Ni", "4i", 0, 0.5, 0.1724], ["Si", "2g", 0, 0, 0.3419]], "relaxed_in": "r²SCAN", "starting_structure": "a guess, made by putting other elements into a structure that a learned potential had relaxed, and scaling its cell"}, "ground_state": {"method": "r²SCAN", "program": "our DFT code", "energy_above_hull_meV_per_atom": 49, "magnetic_order": "none"}, "notes_on_the_results": {"notes": ["By Löwdin's projections, Ni2's d orbitals hold 8.88 electrons, and dxy + dx²−y² − (dxz + dyz)/2 − dz² is −0.06, with z along the axis of Vzz; Ni3's d orbitals hold 8.88 electrons, and dxy + dx²−y² − (dxz + dyz)/2 − dz² is −0.06, with z along the axis of Vzz; Ni4's d orbitals hold 8.84 electrons, and dxy + dx²−y² − (dxz + dyz)/2 − dz² is −0.08, with z along the axis of Vzz. These counts move charge from anions to cations, so they compare only between sites with like neighbours, and to about 0.03 electron. A positive imbalance makes Vzz more positive, but uneven p orbitals, which aren't counted, often outweigh it.", "At W and Si, a coarser mesh of k-points may change the gradient by up to a quarter, or by 0.04 × 10²¹ V/m² where it is small."]}, "run_times": {"this_property": ["Our DFT code, r²SCAN single point with electric field gradients (12 atoms, 1,352 k-points): 24 s on 16 vCPUs (Intel Xeon).", "Our DFT code, r²SCAN single point with electric field gradients (12 atoms, 726 k-points): 29 s on 4 vCPUs (AMD EPYC).", "Our DFT code, r²SCAN single point (12 atoms, 726 k-points): 41 s on 4 vCPUs (AMD EPYC).", "Together these used 11 vCPU-minutes."]}}